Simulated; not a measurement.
{"formula": "RbAl(NH2)4", "space_group": "P4/n", "property": "phonon spectrum", "method": {"name": "harmonic phonons by finite displacements in r²SCAN+rVV10", "program": "The DFT code for the forces and phonopy 4.13 for the interpolation, with our own scripts for the force constants and sums", "known_error": "In our tests of r²SCAN on insulators without moments, the highest optical frequency at Γ, without any longitudinal shift, was typically 1.3% from the measured one (91 crystals) and the entropy at 298 K 1.2% (62), with nine in ten within about 6 and 4%, but one soft polar mode was 30% too low."}, "notes": ["The force constants are from frozen waves at 6 distinct wavevectors, on a superlattice that is at least 10 Å across.", "The LO–TO splitting is from Born charges and ε∞ found by perturbation theory with r²SCAN.", "The sums over the modes are given whether or not the crystal survives to each temperature, and leave out anharmonicity and thermal expansion.", "An instability between the calculated wavevectors could be missed, as could a weak one to a uniform strain.", "The Debye temperature is that of a Debye spectrum with the same mean frequency, and can lie far from the usual one, which rests on the sound waves.", "The dispersion's lines are in the reciprocal axes of the conventional cell, and run from Γ up to the wave that doubles the primitive cell. A point with * is interpolated, which is least sure for the lowest branches, and can make a real mode imaginary. At ζ = 0 the longitudinal modes have their shift for that direction.", "The remaining notes are on the crystal's structure and ground state.", "The gap in r²SCAN+rVV10 is typically 20 to 30% too narrow, by our tests."], "caution": "Some of these results are doubtful; see the notes after them.", "values": {"has_imaginary_modes": false, "highest_frequency_cm-1": 3553, "optical_frequencies_at_gamma_cm-1": [47, 63, 68, 68, 96, 102, 102, 120, 131, 131, 136, 150, 150, 159, 159, 203, 206, 248, 275, 285, 285, 286, 286, 297, 303, 424, 464, 473, 488, 488, 505, 505, 516, 547, 557, 557, 577, 577, 583, 599, 611, 622, 626, 650, 650, 684, 684, 704, 708, 716, 736, 736, 742, 748, 748, 748, 842, 1560, 1560, 1561, 1577, 1586, 1589, 1589, 1626, 3457, 3462, 3463, 3463, 3463, 3465, 3465, 3474, 3545, 3545, 3545, 3545, 3546, 3550, 3550, 3553], "frequencies_at_zone_boundary_cm-1": {"A": [38, 38, 67, 67, 71, 71, 100, 100, 115, 115, 122, 122, 131, 131, 142, 142, 150, 150, 193, 193, 252, 252, 283, 283, 289, 289, 307, 307, 467, 467, 503, 503, 514, 514, 524, 524, 555, 555, 567, 567, 594, 594, 599, 599, 601, 601, 648, 648, 676, 676, 684, 684, 719, 719, 740, 740, 761, 761, 804, 804, 1568, 1568, 1570, 1570, 1591, 1591, 1609, 1609, 3460, 3460, 3461, 3461, 3469, 3469, 3471, 3471, 3544, 3544, 3546, 3546, 3549, 3549, 3550, 3550], "Z": [39, 47, 47, 54, 68, 68, 112, 112, 114, 114, 115, 119, 123, 123, 132, 146, 146, 163, 198, 204, 244, 258, 283, 283, 285, 292, 298, 298, 449, 495, 496, 496, 497, 521, 534, 541, 541, 567, 567, 568, 568, 589, 596, 609, 611, 633, 658, 658, 673, 673, 682, 709, 714, 721, 721, 729, 729, 766, 774, 848, 1560, 1567, 1567, 1583, 1583, 1586, 1608, 1616, 3458, 3463, 3463, 3463, 3463, 3466, 3466, 3476, 3544, 3544, 3546, 3546, 3549, 3549, 3550, 3551], "R": [41, 41, 61, 61, 71, 71, 107, 107, 112, 112, 119, 119, 130, 130, 138, 138, 151, 151, 198, 198, 252, 252, 283, 283, 295, 295, 298, 298, 465, 465, 504, 504, 521, 521, 530, 530, 544, 544, 566, 566, 586, 586, 601, 601, 609, 609, 659, 659, 675, 675, 702, 702, 708, 708, 730, 730, 754, 754, 809, 809, 1563, 1563, 1576, 1576, 1588, 1588, 1611, 1611, 3458, 3458, 3465, 3465, 3465, 3465, 3472, 3472, 3546, 3546, 3547, 3547, 3548, 3548, 3549, 3549], "X": [42, 42, 56, 56, 72, 72, 75, 75, 105, 105, 115, 115, 132, 132, 156, 156, 165, 165, 203, 203, 260, 260, 288, 288, 295, 295, 301, 301, 441, 441, 495, 495, 501, 501, 517, 517, 547, 547, 571, 571, 583, 583, 596, 596, 619, 619, 657, 657, 685, 685, 708, 708, 727, 727, 744, 744, 756, 756, 803, 803, 1558, 1558, 1569, 1569, 1584, 1584, 1615, 1615, 3458, 3458, 3464, 3464, 3464, 3464, 3470, 3470, 3545, 3545, 3547, 3547, 3548, 3548, 3552, 3552], "M": [47, 47, 65, 65, 72, 72, 76, 76, 77, 77, 132, 132, 138, 138, 153, 153, 163, 163, 201, 201, 264, 264, 285, 285, 297, 297, 301, 301, 441, 441, 492, 492, 519, 519, 526, 526, 532, 532, 562, 562, 579, 579, 601, 601, 608, 608, 651, 651, 674, 674, 702, 702, 732, 732, 746, 746, 781, 781, 793, 793, 1560, 1560, 1560, 1560, 1594, 1594, 1612, 1612, 3459, 3459, 3460, 3460, 3468, 3468, 3469, 3469, 3544, 3544, 3545, 3545, 3549, 3549, 3551, 3551]}, "dispersion_cm-1": {"(ζ, 0, 0)": {"ζ = 0": [0, 0, 0, 47, 63, 68, 68, 96, 102, 115, 120, 131, 131, 136, 150, 159, 159, 177, 203, 206, 248, 275, 285, 286, 286, 297, 303, 304, 424, 464, 473, 488, 505, 505, 509, 516, 547, 557, 576, 577, 577, 583, 599, 611, 622, 626, 650, 675, 684, 684, 704, 707, 716, 736, 742, 748, 748, 749, 755, 842, 1560, 1561, 1564, 1577, 1586, 1589, 1589, 1626, 3457, 3462, 3463, 3463, 3463, 3465, 3466, 3474, 3545, 3545, 3545, 3546, 3550, 3550, 3551, 3553], "ζ = 1/4*": [25, 32, 45, 49, 65, 67, 71, 89, 103, 110, 115, 126, 131, 135, 153, 158, 160, 173, 203, 205, 252, 270, 287, 287, 289, 298, 301, 303, 429, 456, 481, 492, 502, 504, 511, 523, 543, 551, 569, 579, 581, 585, 599, 606, 613, 624, 652, 670, 679, 685, 705, 713, 718, 729, 744, 746, 752, 755, 770, 831, 1559, 1560, 1565, 1576, 1580, 1587, 1602, 1623, 3457, 3460, 3463, 3463, 3465, 3465, 3466, 3473, 3545, 3546, 3546, 3546, 3549, 3549, 3551, 3552], "ζ = 1/2": [42, 42, 56, 56, 72, 72, 75, 75, 105, 105, 115, 115, 132, 132, 156, 156, 165, 165, 203, 203, 260, 260, 288, 288, 295, 295, 301, 301, 441, 441, 495, 495, 501, 501, 517, 517, 547, 547, 571, 571, 583, 583, 596, 596, 619, 619, 657, 657, 685, 685, 708, 708, 727, 727, 744, 744, 756, 756, 803, 803, 1558, 1558, 1569, 1569, 1584, 1584, 1615, 1615, 3458, 3458, 3464, 3464, 3464, 3464, 3470, 3470, 3545, 3545, 3547, 3547, 3548, 3548, 3552, 3552]}, "(ζ, ζ, 0)": {"ζ = 0": [0, 0, 0, 47, 63, 68, 68, 96, 102, 115, 120, 131, 131, 136, 150, 159, 159, 177, 203, 206, 248, 275, 285, 286, 286, 297, 303, 304, 424, 464, 473, 488, 505, 505, 509, 516, 547, 557, 576, 577, 577, 583, 599, 611, 622, 626, 650, 675, 684, 684, 704, 707, 716, 736, 742, 748, 748, 749, 755, 842, 1560, 1561, 1564, 1577, 1586, 1589, 1589, 1626, 3457, 3462, 3463, 3463, 3463, 3465, 3466, 3474, 3545, 3545, 3545, 3546, 3550, 3550, 3551, 3553], "ζ = 1/4*": [34, 34, 47, 64, 64, 67, 72, 84, 98, 107, 115, 124, 136, 137, 156, 157, 162, 166, 203, 203, 255, 268, 287, 287, 292, 299, 300, 302, 431, 452, 486, 497, 498, 511, 515, 526, 538, 549, 569, 569, 575, 590, 600, 603, 610, 620, 658, 664, 669, 680, 705, 709, 726, 732, 743, 745, 760, 763, 778, 822, 1559, 1560, 1562, 1570, 1584, 1591, 1604, 1621, 3458, 3460, 3461, 3464, 3466, 3466, 3466, 3472, 3545, 3545, 3546, 3547, 3548, 3550, 3551, 3552], "ζ = 1/2": [47, 47, 65, 65, 72, 72, 76, 76, 77, 77, 132, 132, 138, 138, 153, 153, 163, 163, 201, 201, 264, 264, 285, 285, 297, 297, 301, 301, 441, 441, 492, 492, 519, 519, 526, 526, 532, 532, 562, 562, 579, 579, 601, 601, 608, 608, 651, 651, 674, 674, 702, 702, 732, 732, 746, 746, 781, 781, 793, 793, 1560, 1560, 1560, 1560, 1594, 1594, 1612, 1612, 3459, 3459, 3460, 3460, 3468, 3468, 3469, 3469, 3544, 3544, 3545, 3545, 3549, 3549, 3551, 3551]}, "(0, 0, ζ)": {"ζ = 0": [0, 0, 0, 47, 68, 68, 77, 96, 102, 102, 120, 131, 131, 136, 150, 150, 159, 159, 203, 221, 248, 275, 285, 285, 286, 286, 298, 303, 424, 464, 473, 488, 488, 505, 505, 547, 548, 557, 557, 577, 577, 583, 599, 622, 626, 631, 650, 650, 684, 684, 704, 707, 732, 736, 736, 742, 748, 748, 749, 870, 1560, 1560, 1564, 1577, 1586, 1589, 1589, 1626, 3457, 3463, 3463, 3463, 3464, 3465, 3465, 3474, 3545, 3545, 3545, 3545, 3549, 3550, 3550, 3553], "ζ = 1/4*": [35, 35, 42, 48, 67, 67, 95, 104, 104, 106, 124, 124, 126, 135, 135, 147, 155, 155, 203, 212, 247, 268, 280, 280, 292, 294, 297, 297, 438, 480, 481, 490, 490, 524, 524, 534, 542, 562, 562, 573, 573, 587, 598, 613, 618, 637, 652, 652, 680, 680, 694, 707, 711, 728, 728, 739, 739, 763, 764, 859, 1563, 1563, 1565, 1572, 1586, 1586, 1605, 1620, 3457, 3463, 3463, 3463, 3464, 3466, 3466, 3475, 3544, 3545, 3546, 3546, 3549, 3549, 3550, 3552], "ζ = 1/2": [39, 47, 47, 54, 68, 68, 112, 112, 114, 114, 115, 119, 123, 123, 132, 146, 146, 163, 198, 204, 244, 258, 283, 283, 285, 292, 298, 298, 449, 495, 496, 496, 497, 521, 534, 541, 541, 567, 567, 568, 568, 589, 596, 609, 611, 633, 658, 658, 673, 673, 682, 709, 714, 721, 721, 729, 729, 766, 774, 848, 1560, 1567, 1567, 1583, 1583, 1586, 1608, 1616, 3458, 3463, 3463, 3463, 3463, 3466, 3466, 3476, 3544, 3544, 3546, 3546, 3549, 3549, 3550, 3551]}}, "density_of_states": {"bin_width_cm-1": 200, "percent_of_modes": [22, 11, 18, 19, 1, 0, 0, 7, 2, 0, 0, 0, 0, 0, 0, 0, 0, 19]}, "mean_frequency_cm-1": 1109, "mean_frequency_by_element_cm-1": {"Rb": 68, "Al": 427, "N": 487, "H": 1636}, "debye_temperature_of_the_mean_frequency_K": 2128, "widest_gap_cm-1": 1831, "branch_groups": [{"branches": 18, "range_cm-1": [0, 177], "kinetic_energy_percent": {"N": 51, "Rb": 33, "Al": 11}}, {"branches": 2, "range_cm-1": [190, 221], "kinetic_energy_percent": {"N": 91}}, {"branches": 8, "range_cm-1": [244, 308], "kinetic_energy_percent": {"N": 60, "H": 25, "Al": 15}}, {"branches": 18, "range_cm-1": [424, 637], "kinetic_energy_percent": {"H": 82, "N": 17}}, {"branches": 14, "range_cm-1": [648, 870], "kinetic_energy_percent": {"H": 57, "N": 24, "Al": 19}}, {"branches": 8, "range_cm-1": [1557, 1626], "kinetic_energy_percent": {"H": 92}}, {"branches": 8, "range_cm-1": [3457, 3476], "kinetic_energy_percent": {"H": 96}}, {"branches": 8, "range_cm-1": [3543, 3553], "kinetic_energy_percent": {"H": 92}}], "zero_point_energy_meV_per_atom": 206.3, "vibrational_free_energy_meV_per_atom": {"50 K": 206, "100 K": 204, "200 K": 197, "298 K": 184, "600 K": 122, "1000 K": 0}, "vibrational_entropy_J_per_K_mol_atoms": {"50 K": 1.8, "100 K": 4.7, "200 K": 9.8, "298 K": 14.3, "600 K": 24.7, "1000 K": 34.0}, "isochoric_heat_capacity_J_per_K_mol_atoms": {"50 K": 2.9, "100 K": 5.6, "200 K": 9.6, "298 K": 12.6, "600 K": 17.0, "1000 K": 19.5}, "isochoric_specific_heat_at_298_K_J_per_g_K": 1.0, "mean_on_site_force_constant_N_per_m": {"Rb": 32, "Al": 412, "N": 609, "H": 261}, "rms_displacement_along_one_axis_at_298_K_Å": {"Rb": 0.173, "Al": 0.117, "N": 0.151, "H": 0.199}, "rms_displacement_along_one_axis_at_0_K_Å": {"Rb": 0.059, "Al": 0.055, "N": 0.077, "H": 0.149}, "rms_displacement_by_axis_at_298_K_Å": {"Rb": {"c": 0.218, "perpendicular to c": 0.145}, "Al": {"c": 0.123, "perpendicular to c": 0.115}, "N": {"c": 0.144, "perpendicular to c": 0.154}, "H": {"c": 0.191, "perpendicular to c": 0.203}}}, "measured": ["Measured: highest zone-centre phonon 3400 cm⁻¹ (infrared spectroscopy)."], "structure": {"origin_choice": 2, "cell": {"a": 7.181, "c": 5.164}, "sites": [["Rb", "2c", 0.25, 0.25, 0.232], ["Al", "2a", 0.25, 0.75, 0], ["N", "8g", 0.0788, 0.6523, 0.2308], ["H", "8g", 0.0381, 0.4236, 0.8008], ["H", "8g", 0.0665, 0.7141, 0.4066]], "relaxed_in": "r²SCAN+rVV10", "starting_structure": "a measured one from the Crystallography Open Database"}, "ground_state": {"method": "r²SCAN+rVV10", "program": "dft", "energy_above_hull_meV_per_atom": 0, "magnetic_order": "none"}, "notes_on_the_results": {"notes": ["The optical frequencies at Γ are without the shift of the longitudinal modes, which takes none above the highest.", "The zone's boundary is listed only where a wave doubles the cell. The softest mode there has 96% of its kinetic energy on Rb, and moves the atoms mostly along c. Rb moves furthest.", "The displacements are rough, since they rest on long waves that slide layers, chains or molecules past one another.", "The remaining notes are on the crystal's structure and ground state.", "Its volume ends 10% smaller than in the measured structure from which it began. The calculation leaves out thermal and zero-point expansion."]}, "run_times": {"this_property": ["r²SCAN+rVV10 single point (28 atoms, 64 k-points): 16 s on 4 vCPUs (AMD EPYC).", "r²SCAN+rVV10 single point, 100 runs: from 8 s (28 atoms, 64 k-points) to 26 s (56 atoms, 32 k-points) on 16 vCPUs (AMD EPYC), summing to 25 min.", "r²SCAN DFPT permittivity and Born charges with their ground state (28 atoms, 48 k-points, further k-points of its own for the field's response): 11 s on 16 vCPUs (AMD EPYC).", "phonopy, phonon spectrum and thermal properties from given force constants (28 atoms): 6 s on 4 vCPUs (AMD EPYC).", "phonopy, phonon density of states from given force constants (28 atoms): 3 s on 4 vCPUs (AMD EPYC).", "phonopy, phonon dispersion from given force constants (28 atoms): 2 s on 4 vCPUs (AMD EPYC).", "Together these used 6.7 vCPU-hours."]}}